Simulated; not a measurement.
{"formula": "SrMn2(PO4)2", "space_group": "R-3", "property": "lattice thermal conductivity", "of": {"temperature_K": 300}, "method": {"name": "the phonons' Boltzmann equation with three-phonon, four-phonon and isotope scattering but none by spins, and wave-like tunnelling between branches, on forces from r²SCAN+U", "program": "The DFT code, phono3py 4.13 and FourPhonon 1.3, with our own scripts for the force constants", "known_error": "In our test of r²SCAN near 300 K on 7 crystals with such strongly damped phonons, it was typically a factor of 1.4 from the measured value, and mostly too low. None of those was a metal or a magnet, or held hydrogen."}, "notes": ["The crystal is taken as perfectly ordered, and any mixing of its elements on one kind of site, as in a solid solution, would usually lower the conductivity, and greatly if their masses differ widely.", "The conductivity is a mean over directions, for the perfect lattice as it is at 0 K, whether or not that survives to this temperature.", "The force constants were fitted to the forces in 108 randomly displaced supercells, with Born charges found by perturbation theory with PBEsol+U, on the crystal as relaxed in that, with a U of 3.9 eV on Mn.", "The forces are those of the antiferromagnetic state that was calculated, at 0 K. Heat that the spins carry is left out, and so is their scattering of phonons. That scattering would lower the lattice's part, above all where the spins are disordered. In our test at 300 K, MnF₂, MnO and MnTe, and NiO and Fe₂O₃ with a U, came out at 0.7 to 1.4 times their measured conductivities, but Cr₂O₃ at 3.4 times.", "The strongest bonds set the cubic forces' share, which says little of a loosely held atom.", "The carriers' medians are weighted by the heat that each mode carries, and that of the free path needn't be the product of the other two. These medians follow whichever modes still carry the heat, so more scattering can raise them.", "Branches are counted from the lowest at each wavevector.", "The phonons' mesh has 729 wavevectors, and a listed mode's share of the heat is that of all its equivalent wavevectors together. The modes nearest Γ also stand for the longer waves that the mesh misses, so their shares, and those of the lowest frequencies, depend on the mesh. The four-phonon rates are sampled at random, so the lifetime and share of a mode that is scattered mostly that way can be far off.", "Tunnelling between branches is in the conductivity, and is left out of the shares of the heat and of the medians.", "The heat capacity and the diffusivity too are the vibrations' alone.", "Wavevectors q are in the reciprocal axes of the conventional cell.", "The remaining notes are on the crystal's structure and ground state.", "In our tests on oxides of divalent Mn or Ni, the gap in r²SCAN with a U was mostly too narrow, by up to 1.8 eV.", "r²SCAN+U can choose the wrong magnetic order, or give one to a crystal that really has none."], "caution": "Some of these results are doubtful; see the notes after them.", "values": {"conductivity_W_per_m_K": 1.5, "conductivity_by_axis_W_per_m_K": {"a": 1.6, "b": 1.6, "c": 1.3}, "isotopically_pure_conductivity_W_per_m_K": 1.5, "conductivity_in_100_nm_grains_W_per_m_K": 1.4, "conductivity_by_axis_within_one_100_nm_grain_W_per_m_K": {"a": 1.5, "b": 1.5, "c": 1.2}, "frequency_below_which_heat_is_carried_in_100_nm_grains_cm-1": {"50%": 104, "90%": 511}, "percent_of_heat_by_the_lowest_three_branches_in_100_nm_grains": 45, "lattice_thermal_diffusivity_mm2_per_s": 0.61, "isochoric_heat_capacity_MJ_per_m3_K": 2.46, "heat_carriers": {"median_free_path_nm": 3.2, "median_speed_km_per_s": 2.3, "median_lifetime_ps": 1.3, "percent_of_heat_capacity_that_carries_half_the_heat": 2.2}, "frequency_below_which_heat_is_carried_cm-1": {"50%": 89, "90%": 451}, "percent_of_heat_by_frequency_cm-1": {"0 to 100": 53, "100 to 200": 23, "200 to 300": 11, "300 to 400": 2, "400 to 500": 1, "500 to 600": 3, "600 to 700": 0, "700 to 800": 0, "800 to 900": 0, "900 to 1000": 5, "over 1000": 2}, "percent_of_heat_by_branch": {"1": 18, "2": 17, "3": 14, "4": 3, "5": 7, "6": 2, "7 to 39": 39}, "modes_that_carry_the_most_heat": [{"branch": 2, "at": "q = (1/9, 0, 0)", "equivalent_wavevectors": 6, "frequency_cm-1": 29, "speed_km_per_s": 3.3, "lifetime_ps": 6.7, "percent_of_heat": 3.0}, {"branch": 3, "at": "q = (0, 0, 1/3)", "equivalent_wavevectors": 2, "frequency_cm-1": 22, "speed_km_per_s": 4.3, "lifetime_ps": 21, "percent_of_heat": 2.9}, {"branch": 1, "at": "q = (1/9, 0, 0)", "equivalent_wavevectors": 6, "frequency_cm-1": 27, "speed_km_per_s": 3.1, "lifetime_ps": 6.1, "percent_of_heat": 2.5}, {"branch": 1, "at": "q = (0, 1/9, 1/3)", "equivalent_wavevectors": 6, "frequency_cm-1": 27, "speed_km_per_s": 2.6, "lifetime_ps": 10, "percent_of_heat": 2.4}, {"branch": 3, "at": "q = (0, 1/9, 1/3)", "equivalent_wavevectors": 6, "frequency_cm-1": 61, "speed_km_per_s": 5.4, "lifetime_ps": 2.4, "percent_of_heat": 2.4}, {"branch": 1, "at": "q = (0, 0, 1/3)", "equivalent_wavevectors": 2, "frequency_cm-1": 17, "speed_km_per_s": 3.2, "lifetime_ps": 23, "percent_of_heat": 1.9}, {"branch": 2, "at": "q = (0, 0, 1/3)", "equivalent_wavevectors": 2, "frequency_cm-1": 17, "speed_km_per_s": 3.2, "lifetime_ps": 23, "percent_of_heat": 1.9}, {"branch": 3, "at": "q = (1/9, 0, 0)", "equivalent_wavevectors": 6, "frequency_cm-1": 55, "speed_km_per_s": 5.8, "lifetime_ps": 1.3, "percent_of_heat": 1.8}], "heat_capacity_weighted_anharmonic_linewidth_percent_of_frequency": 4.8, "cubic_forces_at_classical_thermal_displacements_percent_of_harmonic": 14, "four_phonon_percent_of_heat_carrying_phonons_scattering": 21, "tunnelling_percent_of_conductivity": 26}, "structure": {"cell": {"a": 4.964, "c": 21.474}, "sites": [["Sr", "3a", 0, 0, 0], ["Mn", "6c", 0, 0, 0.1782], ["P", "6c", 0, 0, 0.4164], ["O", "6c", 0, 0, 0.3463], ["O", "18f", 0.0233, 0.3884, 0.2255]], "relaxed_in": "r²SCAN+U (U = 1.7 eV on Mn)", "starting_structure": "a calculated one from the Open Quantum Materials Database"}, "ground_state": {"method": "r²SCAN+U", "program": "dft", "energy_above_hull_meV_per_atom": 36, "magnetic_order": "antiferromagnetic"}, "notes_on_the_results": {"notes": ["The conductivity would be 30% higher without four-phonon scattering, and unchanged in the relaxation-time approximation.", "Our own correction for the longest sound waves, which phono3py's mesh samples poorly, gives 7% of the conductivity.", "The grains' walls are taken to scatter every phonon. The conductivity in grains includes 0.40 W/(m K) of tunnelling, which was calculated again with the walls' scattering added to the modes' widths. The values by axis within one grain include tunnelling.", "Tunnelling isn't calculated again for the mean values without four-phonon scattering and with one isotope of each element, but is held at 0.40 W/(m K).", "By the fitted force constants, the lowest optical mode at Γ is 77 cm⁻¹, moving the atoms mostly perpendicular to c, with 74% of its kinetic energy on Sr and 13% on O; and the lowest mode of the waves that double the cell, at q = (0, 0, 3/2), is 62 cm⁻¹, moving the atoms mostly perpendicular to c, with 95% of its kinetic energy on Sr. A mode can be low because its atoms are heavy, so these shares needn't show which atom is held most loosely.", "At 300 K its phonons are strongly damped. Heat then also shifts their frequencies, which is left out, and can change the value by a third or more.", "A separate calculation of its harmonic spectrum, by frozen waves, found no imaginary mode at its own wavevectors.", "The remaining notes are on the crystal's structure and ground state.", "The crystal lies 36 meV per atom above another structure of this formula, one from the Materials Project in space group P-1."]}, "run_times": {"this_property": ["Drawing of randomly displaced supercells: 2 s on 4 vCPUs (Intel Xeon).", "r²SCAN+U single point, 108 runs (spin-polarised): from 6 s (39 atoms, 2×2×2 k-mesh) to 42 s (65 atoms, 2×2×2 k-mesh) on 16 vCPUs, summing to 31 min.", "r²SCAN+U single point, 4 runs (39 atoms, 6 k-points, spin-polarised): 32 to 52 s each on 4 vCPUs (Intel Xeon), summing to 2.6 min.", "PBEsol+U single point, 2 runs (13 atoms, spin-polarised): 22 s (81 k-points) and 31 s (256 k-points) on 4 vCPUs (Intel Xeon).", "PBEsol+U relaxation (13 atoms, 81 k-points, spin-polarised, 7 steps): 6 s on 16 vCPUs (AMD EPYC).", "PBEsol+U single point with band energies, 2 runs (13 atoms, 256 k-points, spin-polarised): 14 s (bands at 51 k-points) and 16 s (bands at 68 k-points) on 16 vCPUs (Intel Xeon).", "PBEsol+U DFPT permittivity and Born charges with their ground state (13 atoms, 81 k-points, further k-points of its own for the field's response, spin-polarised): 18 s on 16 vCPUs (AMD EPYC).", "phono3py and FourPhonon, phonon Boltzmann transport with three-phonon scattering and randomly sampled four-phonon processes, after a fit of force constants to given forces (13 atoms, 729 three-phonon q-points): 5.4 min on 16 vCPUs (AMD EPYC).", "Together these used 10 vCPU-hours."]}}